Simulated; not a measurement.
{"formula": "Cs3NdMo3O12", "space_group": "Pnma", "property": "Bader charges", "method": {"name": "r²SCAN, with Bader's analysis of the density", "program": "our DFT code", "known_error": "In our tests on ten compounds of lanthanides with 4f in the core, our DFT code's charge on the lanthanide was 0.03 to 0.08 e higher than VASP's, and no other element's differed by more."}, "notes": ["Sites are numbered by element in the order of the structure's list, and are given only where an element's atoms differ by 0.05 e or more.", "A Bader charge is not an oxidation state: in a salt it's usually smaller, and in an alloy it also counts how the atoms share the space.", "Our own script averages the atoms' charges, and gives any maximum of the density on a bond between two like atoms of a non-metal or metalloid to those atoms.", "The remaining notes are on the crystal's structure and ground state.", "Nd is calculated as trivalent, with its 4f electrons held in the core, so their moment and levels are left out. Its PAW file is pslibrary's, regenerated with an added f projector that was set by agreement with VASP.", "The gap in r²SCAN is usually too narrow, but the 4f levels that are left out, above all Pr's and Tb's, can really lie inside a wide gap, and make the real one narrower still."], "values": {"mean_charges_e": {"Cs": 0.9, "Nd": 2.34, "Mo": 2.69, "O": -1.09}, "charges_of_unlike_sites_e": {"O1": -1.12, "O2": -1.14, "O3": -1.08, "O4": -1.01, "O5": -1.1, "O6": -1.06, "O7": -1.08, "O8": -1.11, "O9": -1.1}, "mean_basin_volumes_Å3": {"Cs": 36.9, "Nd": 16.5, "Mo": 11.1, "O": 18.4}}, "structure": {"cell": {"a": 9.298, "b": 6.384, "c": 25.815}, "sites": [["Cs", "4c", 0.0242, 0.25, 0.093], ["Cs", "4c", 0.0976, 0.25, 0.6822], ["Cs", "4c", 0.1923, 0.25, 0.2587], ["Nd", "4c", 0.3165, 0.25, 0.96], ["Mo", "4c", 0.1142, 0.25, 0.8251], ["Mo", "4c", 0.2588, 0.25, 0.5254], ["Mo", "4c", 0.4804, 0.25, 0.1012], ["O", "4c", 0.0692, 0.25, 0.5165], ["O", "4c", 0.1416, 0.25, 0.8939], ["O", "4c", 0.2804, 0.25, 0.7921], ["O", "4c", 0.3006, 0.25, 0.5909], ["O", "4c", 0.3393, 0.25, 0.0554], ["O", "4c", 0.4035, 0.25, 0.1632], ["O", "8d", 0.0218, 0.0225, 0.8052], ["O", "8d", 0.0868, 0.02, 0.4039], ["O", "8d", 0.1692, 0.526, 0.9936]], "relaxed_in": "r²SCAN", "starting_structure": "a measured one from the Crystallography Open Database"}, "ground_state": {"method": "r²SCAN", "program": "our DFT code", "energy_above_hull_meV_per_atom": 3, "magnetic_order_without_4f_moments": "none"}, "run_times": {"this_property": ["Our DFT code, r²SCAN single point with Bader charges (76 atoms, 24 k-points): 51 s on 16 vCPUs (AMD EPYC)."]}}